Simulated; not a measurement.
{"formula": "CuAlSeS", "space_group": "I2_12_12_1", "property": "point defect", "of": {"defect": "N on S's site"}, "method": {"name": "DD-RSH-CAM supercell at one k-point, with the atoms held where r²SCAN left them after a search in PBEsol, and corrected for its size", "program": "VASP 6.6.1, with our DFT code for the band gap and the permittivities, and pydefect 0.10.1 for the correction", "known_error": "Four deep acceptors' levels were 0.4 to 1.2 eV deeper than measured."}, "notes": ["Charges from +1 to −1 were calculated, in a supercell of 48 atoms whose images lie 10.2 Å apart. There, at one mean-value k-point, away from Γ, VASP relaxed ten defect structures with PBEsol, and then, with r²SCAN, the best at each charge that the defect held. A relaxation stops, often at its first step in the second functional, once it is predicted to gain under 4 meV more in the first or 8 meV in the second, and that gain is counted. One that runs out of steps may have up to 50 meV left. The size correction (after Kumagai and Oba) uses a static permittivity of 8.3 to 8.6 by axis.", "Only the nearest neighbours are listed, so longer bonds may be left out.", "The remaining notes are on the crystal's structure and ground state.", "r²SCAN puts Cu's and Ag's filled d levels too high, so such a compound's gap is typically 0.6 to 1.1 eV too narrow, and can close."], "caution": "Some of these results are doubtful; see the notes after them.", "structure": {"cell": {"a": 5.447, "b": 5.436, "c": 10.765}, "sites": [["Cu", "4c", 0, 0.25, 0.1395], ["Al", "4c", 0, 0.25, 0.6297], ["Se", "4b", 0.25, 0.4978, 0], ["S", "4a", 0.2614, 0, 0.25]], "relaxed_in": "r²SCAN", "starting_structure": "a calculated one from the Materials Project"}, "values": {"host_band_gap_eV": 3.35, "stable_charges": [0, -1], "further_charges_may_be_stable": true, "transition_levels": [{"charges": "0/-1", "above_valence_band_eV": 1.46, "below_conduction_band_eV": 1.89}]}, "ground_state": {"method": "r²SCAN", "program": "our DFT code", "energy_above_hull_meV_per_atom": 9, "magnetic_order": "none"}, "notes_on_the_results": {"notes": ["VASP then ran DD-RSH-CAM on three of the defect's structures and on the perfect cell, with the atoms held. Those are the states that were stable in r²SCAN or might become so, and the hybrid hasn't tested any other charge. The valence-band top is the perfect cell's highest level, moved by r²SCAN's step from its k-point to the true top, and the gap of 3.4 eV is DD-RSH-CAM's by our DFT code. DD-RSH-CAM's share of exact exchange falls from 100% at short range to 16% at long range, which is the inverse of the crystal's electronic permittivity, and is half way between at 0.4 Å. In our tests DD-RSH-CAM gives Cu₂O its measured gap, but makes those of CuCl, CuBr and CuI 0.5 to 0.8 eV too wide.", "As the Fermi level rises through the gap, the defect's charge goes from 0 to −1. (0/−1) lies 1.46 eV above the valence-band top and 1.89 eV below the conduction-band bottom. No positive state was found to be stable in the gap (but no starting structure put a second hole into the first one's distortion).", "Counting from the valence-band top, the study from r²SCAN's energies, in HSE06's gap of 2.6 eV, has (0/−1) at 0.70 eV. That puts (0/−1) 1.92 eV below HSE06's conduction-band bottom. That study's energy at a charge of 0 isn't plain r²SCAN's, whose self-interaction tends to spread a carrier. The trapped hole's energy is taken from its orbital, as calculated in the same structure without that carrier.", "At a charge of −1, it has 2 Al at 1.82 Å and 2 Cu at 2.00 Å, where S had 2 Al at 2.28 Å and 2 Cu at 2.30 Å. At a charge of 0, with one unpaired electron and 85% of the atoms' spin on one Cu, it has 2 Al at 1.86 Å and 2 Cu at 1.97 Å, where S had 2 Al at 2.28 Å and 2 Cu at 2.30 Å, and lies 0.3 Å off the site.", "At a charge of 0, DD-RSH-CAM leaves a force of 1.0 eV/Å, net of any in the perfect cell, on an atom, so that state might gain up to some tenths of an eV by relaxing. With self-interaction taken out, the study in r²SCAN traps a hole 0.70 eV from the valence-band top, at a charge of 0. Methods can differ by half an eV or more on such a carrier, even on one structure."]}, "run_times": {"this_property": ["Our DFT code, r²SCAN DFPT permittivity and Born charges with their ground state (8 atoms, 96 k-points, further k-points of its own for the field's response): 18 s on 16 vCPUs (AMD EPYC).", "Our DFT code, RPA@r²SCAN dielectric matrix at one q-point with its ground state (8 atoms, 4 k-points, 665 empty bands, 150 eV screening cutoff): 11 s on 16 vCPUs (AMD EPYC).", "Our DFT code, DD-RSH-CAM single point (8 atoms, 75 k-points): 47 s on 16 vCPUs (AMD EPYC).", "Our DFT code, DD-RSH-CAM's screened stand-in single point with band energies (8 atoms, 75 k-points, bands at 3 k-points): 65 s on 16 vCPUs (AMD EPYC).", "Our DFT code, r²SCAN single point (8 atoms, 72 k-points): 6 s on 4 vCPUs (AMD EPYC 9R45).", "Our DFT code, HSE06 single point with band energies (8 atoms, 75 k-points, bands at 3 k-points): 55 s on 16 vCPUs (AMD EPYC).", "Our DFT code, r²SCAN single point with band energies (8 atoms, 128 k-points, bands at 4 k-points): 11 s on 4 vCPUs (AMD EPYC).", "Our DFT code, r²SCAN DFPT Γ-point phonons, permittivity and Born charges with their ground state (8 atoms, 96 k-points, further k-points of its own for the field's response): 32 s on 16 vCPUs (AMD EPYC).", "pydefect, finite-size charge corrections, 15 runs: 2 to 3 s each on 4 vCPUs, summing to 31 s.", "Its runs, timed or not, include those on the perfect crystal, and the semilocal search for the defect's structures."]}}